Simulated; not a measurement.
{"formula": "SrBi6O4(PO4)4", "space_group": "P-1", "property": "infrared spectrum", "method": {"name": "r²SCAN, from the harmonic vibrations at Γ and the Born charges", "program": "dft", "known_error": "In our tests of r²SCAN on 200 measured infrared and Raman lines of 41 crystals, half of the frequencies were within 1.6% and nine in ten within 7%, soft ones worst, but no intensity was compared with a measurement."}, "notes": ["By symmetry, the optical modes are 45Ag, seen in Raman spectra alone; and 45Au, seen in infrared spectra alone.", "Only a few kinds of bond are examined in naming a mode's motion, so it may also stretch others.", "The lines are at their harmonic, transverse frequencies. Stability away from Γ wasn't calculated. Intensities are areas, averaged over directions and for a mole of the formula as it's written. A relative one has the largest as 100, and is null where symmetry forbids the line. Only the main shares of the kinetic energy are given.", "The values leave out spin–orbit coupling.", "The remaining notes are on the crystal's structure and ground state.", "With spin–orbit coupling a gap in r²SCAN is usually too narrow, so it needn't be nearer the real one than the gap without."], "structure": {"cell": {"a": 6.979, "b": 7.625, "c": 9.215, "alpha": 107.25, "beta": 93.22, "gamma": 112.18}, "sites": [["Sr", "1a", 0, 0, 0], ["Bi", "2i", 0.1941, 0.6954, 0.6731], ["Bi", "2i", 0.3322, 0.1262, 0.5102], ["Bi", "2i", 0.4352, 0.7892, 0.0837], ["P", "2i", 0.0475, 0.2684, 0.7581], ["P", "2i", 0.3456, 0.3982, 0.2576], ["O", "2i", 0.0477, 0.7891, 0.4142], ["O", "2i", 0.1228, 0.8269, 0.1556], ["O", "2i", 0.1288, 0.261, 0.2782], ["O", "2i", 0.1493, 0.5005, 0.8333], ["O", "2i", 0.2123, 0.1779, 0.76], ["O", "2i", 0.3226, 0.9057, 0.9011], ["O", "2i", 0.353, 0.3261, 0.0844], ["O", "2i", 0.3737, 0.6196, 0.314], ["O", "2i", 0.4449, 0.9702, 0.6343], ["O", "2i", 0.4805, 0.6218, 0.6457]], "relaxed_in": "r²SCAN", "starting_structure": "a measured one from the Crystallography Open Database"}, "values": {"infrared_active_lines": 45, "strongest_line_cm-1": 980, "its_intensity_km_per_mol": 4854, "total_intensity_km_per_mol": 30882, "highest_polar_longitudinal_frequency_cm-1": 1116, "lines": [{"frequency_cm-1": 41, "symmetry": "Ag", "relative_intensity": null, "raman_active": true, "kinetic_energy": "Bi 96%"}, {"frequency_cm-1": 57, "symmetry": "Au", "relative_intensity": 14, "raman_active": false, "kinetic_energy": "Bi 73%, O 18%"}, {"frequency_cm-1": 62, "symmetry": "Ag", "relative_intensity": null, "raman_active": true, "kinetic_energy": "Bi 84%"}, {"frequency_cm-1": 66, "symmetry": "Au", "relative_intensity": 10, "raman_active": false, "kinetic_energy": "Bi 39%, Sr 29%, O 29%"}, {"frequency_cm-1": 68, "symmetry": "Au", "relative_intensity": 2, "raman_active": false, "kinetic_energy": "Bi 86%"}, {"frequency_cm-1": 70, "symmetry": "Ag", "relative_intensity": null, "raman_active": true, "kinetic_energy": "Bi 92%"}, {"frequency_cm-1": 79, "symmetry": "Au", "relative_intensity": 5, "raman_active": false, "kinetic_energy": "Bi 52%, Sr 27%, O 18%"}, {"frequency_cm-1": 80, "symmetry": "Ag", "relative_intensity": null, "raman_active": true, "kinetic_energy": "Bi 90%"}, {"frequency_cm-1": 82, "symmetry": "Au", "relative_intensity": 4, "raman_active": false, "kinetic_energy": "Bi 85%"}, {"frequency_cm-1": 90, "symmetry": "Ag", "relative_intensity": null, "raman_active": true, "kinetic_energy": "Bi 92%"}, {"frequency_cm-1": 95, "symmetry": "Ag", "relative_intensity": null, "raman_active": true, "kinetic_energy": "Bi 94%"}, {"frequency_cm-1": 99, "symmetry": "Ag", "relative_intensity": null, "raman_active": true, "kinetic_energy": "Bi 83%"}, {"frequency_cm-1": 100, "symmetry": "Au", "relative_intensity": 0, "raman_active": false, "kinetic_energy": "Bi 59%, O 20%, Sr 19%"}, {"frequency_cm-1": 107, "symmetry": "Au", "relative_intensity": 20, "raman_active": false, "kinetic_energy": "O 39%, Bi 28%, Sr 22%"}, {"frequency_cm-1": 118, "symmetry": "Au", "relative_intensity": 14, "raman_active": false, "kinetic_energy": "O 47%, Bi 36%"}, {"frequency_cm-1": 121, "symmetry": "Ag", "relative_intensity": null, "raman_active": true, "kinetic_energy": "O 77%"}, {"frequency_cm-1": 123, "symmetry": "Au", "relative_intensity": 4, "raman_active": false, "kinetic_energy": "O 43%, Bi 41%"}, {"frequency_cm-1": 127, "symmetry": "Au", "relative_intensity": 5, "raman_active": false, "kinetic_energy": "Bi 39%, O 35%, Sr 17%"}, {"frequency_cm-1": 133, "symmetry": "Ag", "relative_intensity": null, "raman_active": true, "kinetic_energy": "O 75%, P 20%", "motion": "shifts PO₄ groups"}, {"frequency_cm-1": 133, "symmetry": "Au", "relative_intensity": 7, "raman_active": false, "kinetic_energy": "O 50%, Bi 24%, Sr 20%"}, {"frequency_cm-1": 135, "symmetry": "Ag", "relative_intensity": null, "raman_active": true, "kinetic_energy": "O 61%, Bi 29%"}, {"frequency_cm-1": 142, "symmetry": "Ag", "relative_intensity": null, "raman_active": true, "kinetic_energy": "O 63%, Bi 19%, P 18%", "motion": "shifts PO₄ groups"}, {"frequency_cm-1": 147, "symmetry": "Ag", "relative_intensity": null, "raman_active": true, "kinetic_energy": "Bi 72%, O 25%"}, {"frequency_cm-1": 147, "symmetry": "Au", "relative_intensity": 6, "raman_active": false, "kinetic_energy": "O 57%, Bi 17%, P 15%"}, {"frequency_cm-1": 154, "symmetry": "Au", "relative_intensity": 7, "raman_active": false, "kinetic_energy": "O 49%, Bi 30%"}, {"frequency_cm-1": 156, "symmetry": "Ag", "relative_intensity": null, "raman_active": true, "kinetic_energy": "Bi 45%, O 44%"}, {"frequency_cm-1": 163, "symmetry": "Ag", "relative_intensity": null, "raman_active": true, "kinetic_energy": "O 65%, Bi 25%"}, {"frequency_cm-1": 172, "symmetry": "Ag", "relative_intensity": null, "raman_active": true, "kinetic_energy": "O 67%, P 17%, Bi 17%"}, {"frequency_cm-1": 172, "symmetry": "Au", "relative_intensity": 2, "raman_active": false, "kinetic_energy": "O 53%, Bi 23%, Sr 20%"}, {"frequency_cm-1": 177, "symmetry": "Au", "relative_intensity": 14, "raman_active": false, "kinetic_energy": "O 69%"}, {"frequency_cm-1": 186, "symmetry": "Au", "relative_intensity": 11, "raman_active": false, "kinetic_energy": "O 52%, Sr 32%"}, {"frequency_cm-1": 188, "symmetry": "Ag", "relative_intensity": null, "raman_active": true, "kinetic_energy": "O 81%"}, {"frequency_cm-1": 190, "symmetry": "Au", "relative_intensity": 7, "raman_active": false, "kinetic_energy": "O 69%, P 17%", "motion": "shifts PO₄ groups"}, {"frequency_cm-1": 197, "symmetry": "Ag", "relative_intensity": null, "raman_active": true, "kinetic_energy": "O 70%, P 19%"}, {"frequency_cm-1": 203, "symmetry": "Ag", "relative_intensity": null, "raman_active": true, "kinetic_energy": "O 83%"}, {"frequency_cm-1": 205, "symmetry": "Au", "relative_intensity": 3, "raman_active": false, "kinetic_energy": "O 89%", "motion": "turns PO₄ groups"}, {"frequency_cm-1": 220, "symmetry": "Ag", "relative_intensity": null, "raman_active": true, "kinetic_energy": "O 82%"}, {"frequency_cm-1": 225, "symmetry": "Au", "relative_intensity": 3, "raman_active": false, "kinetic_energy": "O 84%", "motion": "turns PO₄ groups"}, {"frequency_cm-1": 244, "symmetry": "Au", "relative_intensity": 4, "raman_active": false, "kinetic_energy": "O 80%"}, {"frequency_cm-1": 251, "symmetry": "Ag", "relative_intensity": null, "raman_active": true, "kinetic_energy": "O 94%", "motion": "turns PO₄ groups"}, {"frequency_cm-1": 265, "symmetry": "Au", "relative_intensity": 2, "raman_active": false, "kinetic_energy": "O 81%"}, {"frequency_cm-1": 269, "symmetry": "Ag", "relative_intensity": null, "raman_active": true, "kinetic_energy": "O 88%", "motion": "turns PO₄ groups"}, {"frequency_cm-1": 290, "symmetry": "Au", "relative_intensity": 10, "raman_active": false, "kinetic_energy": "O 93%"}, {"frequency_cm-1": 309, "symmetry": "Au", "relative_intensity": 19, "raman_active": false, "kinetic_energy": "O 91%", "motion": "stretches Bi–O"}, {"frequency_cm-1": 311, "symmetry": "Ag", "relative_intensity": null, "raman_active": true, "kinetic_energy": "O 94%"}, {"frequency_cm-1": 334, "symmetry": "Ag", "relative_intensity": null, "raman_active": true, "kinetic_energy": "O 94%"}, {"frequency_cm-1": 349, "symmetry": "Au", "relative_intensity": 16, "raman_active": false, "kinetic_energy": "O 98%", "motion": "stretches Bi–O"}, {"frequency_cm-1": 378, "symmetry": "Au", "relative_intensity": 2, "raman_active": false, "kinetic_energy": "O 99%", "motion": "bends PO₄ groups"}, {"frequency_cm-1": 388, "symmetry": "Ag", "relative_intensity": null, "raman_active": true, "kinetic_energy": "O 99%", "motion": "bends PO₄ groups"}, {"frequency_cm-1": 392, "symmetry": "Ag", "relative_intensity": null, "raman_active": true, "kinetic_energy": "O 99%", "motion": "bends PO₄ groups"}, {"frequency_cm-1": 395, "symmetry": "Ag", "relative_intensity": null, "raman_active": true, "kinetic_energy": "O 98%", "motion": "stretches Bi–O"}, {"frequency_cm-1": 399, "symmetry": "Au", "relative_intensity": 9, "raman_active": false, "kinetic_energy": "O 98%", "motion": "bends PO₄ groups"}, {"frequency_cm-1": 422, "symmetry": "Au", "relative_intensity": 8, "raman_active": false, "kinetic_energy": "O 97%", "motion": "bends PO₄ groups"}, {"frequency_cm-1": 423, "symmetry": "Ag", "relative_intensity": null, "raman_active": true, "kinetic_energy": "O 99%", "motion": "stretches Bi–O"}, {"frequency_cm-1": 438, "symmetry": "Ag", "relative_intensity": null, "raman_active": true, "kinetic_energy": "O 97%", "motion": "bends PO₄ groups"}, {"frequency_cm-1": 442, "symmetry": "Au", "relative_intensity": 2, "raman_active": false, "kinetic_energy": "O 98%", "motion": "bends PO₄ groups"}, {"frequency_cm-1": 458, "symmetry": "Au", "relative_intensity": 18, "raman_active": false, "kinetic_energy": "O 97%", "motion": "stretches Bi–O"}, {"frequency_cm-1": 464, "symmetry": "Ag", "relative_intensity": null, "raman_active": true, "kinetic_energy": "O 98%", "motion": "bends PO₄ groups"}, {"frequency_cm-1": 486, "symmetry": "Au", "relative_intensity": 19, "raman_active": false, "kinetic_energy": "O 93%", "motion": "stretches Bi–O"}, {"frequency_cm-1": 508, "symmetry": "Ag", "relative_intensity": null, "raman_active": true, "kinetic_energy": "O 97%", "motion": "stretches Bi–O"}, {"frequency_cm-1": 514, "symmetry": "Au", "relative_intensity": 16, "raman_active": false, "kinetic_energy": "O 94%", "motion": "stretches Bi–O"}, {"frequency_cm-1": 526, "symmetry": "Au", "relative_intensity": 12, "raman_active": false, "kinetic_energy": "O 73%, P 26%", "motion": "bends PO₄ groups"}, {"frequency_cm-1": 528, "symmetry": "Ag", "relative_intensity": null, "raman_active": true, "kinetic_energy": "O 73%, P 27%", "motion": "bends PO₄ groups"}, {"frequency_cm-1": 549, "symmetry": "Ag", "relative_intensity": null, "raman_active": true, "kinetic_energy": "O 75%, P 24%", "motion": "bends PO₄ groups"}, {"frequency_cm-1": 550, "symmetry": "Au", "relative_intensity": 10, "raman_active": false, "kinetic_energy": "O 72%, P 27%", "motion": "bends PO₄ groups"}, {"frequency_cm-1": 550, "symmetry": "Ag", "relative_intensity": null, "raman_active": true, "kinetic_energy": "O 78%, P 22%", "motion": "bends PO₄ groups"}, {"frequency_cm-1": 553, "symmetry": "Au", "relative_intensity": 3, "raman_active": false, "kinetic_energy": "O 78%, P 21%", "motion": "bends PO₄ groups"}, {"frequency_cm-1": 556, "symmetry": "Au", "relative_intensity": 5, "raman_active": false, "kinetic_energy": "O 75%, P 25%", "motion": "bends PO₄ groups"}, {"frequency_cm-1": 567, "symmetry": "Ag", "relative_intensity": null, "raman_active": true, "kinetic_energy": "O 77%, P 23%", "motion": "bends PO₄ groups"}, {"frequency_cm-1": 581, "symmetry": "Au", "relative_intensity": 9, "raman_active": false, "kinetic_energy": "O 76%, P 23%", "motion": "bends PO₄ groups"}, {"frequency_cm-1": 582, "symmetry": "Ag", "relative_intensity": null, "raman_active": true, "kinetic_energy": "O 85%", "motion": "bends PO₄ groups"}, {"frequency_cm-1": 589, "symmetry": "Au", "relative_intensity": 2, "raman_active": false, "kinetic_energy": "O 77%, P 22%", "motion": "bends PO₄ groups"}, {"frequency_cm-1": 589, "symmetry": "Ag", "relative_intensity": null, "raman_active": true, "kinetic_energy": "O 86%", "motion": "bends PO₄ groups"}, {"frequency_cm-1": 603, "symmetry": "Ag", "relative_intensity": null, "raman_active": true, "kinetic_energy": "O 84%, P 15%", "motion": "bends PO₄ groups"}, {"frequency_cm-1": 931, "symmetry": "Au", "relative_intensity": 2, "raman_active": false, "kinetic_energy": "O 99%", "motion": "stretches P–O symmetrically"}, {"frequency_cm-1": 933, "symmetry": "Ag", "relative_intensity": null, "raman_active": true, "kinetic_energy": "O 99%", "motion": "stretches P–O symmetrically"}, {"frequency_cm-1": 955, "symmetry": "Ag", "relative_intensity": null, "raman_active": true, "kinetic_energy": "O 93%", "motion": "stretches P–O"}, {"frequency_cm-1": 956, "symmetry": "Au", "relative_intensity": 5, "raman_active": false, "kinetic_energy": "O 96%", "motion": "stretches P–O symmetrically"}, {"frequency_cm-1": 964, "symmetry": "Ag", "relative_intensity": null, "raman_active": true, "kinetic_energy": "O 62%, P 37%", "motion": "stretches P–O antisymmetrically"}, {"frequency_cm-1": 970, "symmetry": "Au", "relative_intensity": 6, "raman_active": false, "kinetic_energy": "O 59%, P 40%", "motion": "stretches P–O antisymmetrically"}, {"frequency_cm-1": 978, "symmetry": "Ag", "relative_intensity": null, "raman_active": true, "kinetic_energy": "O 56%, P 44%", "motion": "stretches P–O antisymmetrically"}, {"frequency_cm-1": 980, "symmetry": "Au", "relative_intensity": 100, "raman_active": false, "kinetic_energy": "O 57%, P 43%", "motion": "stretches P–O antisymmetrically"}, {"frequency_cm-1": 986, "symmetry": "Au", "relative_intensity": 68, "raman_active": false, "kinetic_energy": "O 57%, P 42%", "motion": "stretches P–O antisymmetrically"}, {"frequency_cm-1": 989, "symmetry": "Ag", "relative_intensity": null, "raman_active": true, "kinetic_energy": "O 57%, P 43%", "motion": "stretches P–O antisymmetrically"}, {"frequency_cm-1": 1003, "symmetry": "Ag", "relative_intensity": null, "raman_active": true, "kinetic_energy": "O 55%, P 45%", "motion": "stretches P–O antisymmetrically"}, {"frequency_cm-1": 1008, "symmetry": "Au", "relative_intensity": 48, "raman_active": false, "kinetic_energy": "O 56%, P 44%", "motion": "stretches P–O antisymmetrically"}, {"frequency_cm-1": 1017, "symmetry": "Ag", "relative_intensity": null, "raman_active": true, "kinetic_energy": "O 58%, P 42%", "motion": "stretches P–O antisymmetrically"}, {"frequency_cm-1": 1023, "symmetry": "Au", "relative_intensity": 45, "raman_active": false, "kinetic_energy": "O 59%, P 41%", "motion": "stretches P–O antisymmetrically"}, {"frequency_cm-1": 1043, "symmetry": "Au", "relative_intensity": 56, "raman_active": false, "kinetic_energy": "O 58%, P 42%", "motion": "stretches P–O antisymmetrically"}, {"frequency_cm-1": 1058, "symmetry": "Ag", "relative_intensity": null, "raman_active": true, "kinetic_energy": "O 57%, P 43%", "motion": "stretches P–O antisymmetrically"}]}, "ground_state": {"method": "r²SCAN", "program": "dft", "energy_above_hull_meV_per_atom": 0, "magnetic_order": "none"}, "notes_on_the_results": {"notes": ["The Born charges, as means over directions and each element's atoms, are 2.61 for Sr, 4.47 for Bi, 4.06 for P and −2.28 for O. A line's dipole needn't follow from the mean Born charges, since their principal values run from 3.56 to 5.61 for Bi, from 3.19 to 4.62 for P and from −3.73 to −1.09 for O.", "The remaining notes are on the crystal's structure and ground state.", "Without spin–orbit coupling, a wide gap in r²SCAN of an oxide of Bi is typically within about 10% of the measured edge of absorption."]}, "run_times": {"this_property": ["r²SCAN DFPT Γ-point phonons, permittivity and Born charges with their ground state (31 atoms, 24 k-points, further k-points of its own for the field's response): 2.0 min on 16 vCPUs (AMD EPYC)."]}}